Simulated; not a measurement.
{"formula": "Mg(BF4)2", "space_group": "C2/m", "property": "Bader charges", "method": {"name": "r²SCAN+rVV10, with Bader's analysis of the density", "program": "our DFT code", "known_error": "In our tests on over 100 crystals, our DFT code's and VASP's mean charges of an element differed by 0.01 e in the median, and by about 0.3 e at most, in perchlorates, where our DFT code's match a calculation with all the electrons."}, "notes": ["A Bader charge is not an oxidation state: in a salt it's usually smaller, and in an alloy it also counts how the atoms share the space.", "Our own script averages the atoms' charges, and gives any maximum of the density on a bond between two like atoms of a non-metal or metalloid to those atoms.", "The remaining notes are on the crystal's structure and ground state.", "The gap of a halide in r²SCAN+rVV10 is typically 25 to 35% too narrow, by our tests."], "values": {"mean_charges_e": {"Mg": 1.82, "B": 2.53, "F": -0.86}, "mean_basin_volumes_Å3": {"Mg": 4.5, "B": 1.0, "F": 14.2}}, "structure": {"cell": {"a": 8.75, "b": 5.094, "c": 5.433, "beta": 89.83}, "sites": [["Mg", "2a", 0, 0, 0], ["B", "4i", 0.3407, 0, 0.2979], ["F", "4i", 0.2017, 0, 0.1639], ["F", "4i", 0.3171, 0, 0.543], ["F", "8j", 0.0748, 0.2758, 0.777]], "relaxed_in": "r²SCAN+rVV10", "starting_structure": "a calculated one, made by putting other elements into a structure from the Materials Project or the Crystallography Open Database and relaxing it with the learned potential PET-OMat"}, "ground_state": {"method": "r²SCAN+rVV10", "program": "our DFT code", "energy_above_hull_meV_per_atom": 0, "magnetic_order": "none"}, "run_times": {"this_property": ["Our DFT code, r²SCAN+rVV10 single point with Bader charges (11 atoms, 300 k-points): 6 s on 16 vCPUs (AMD EPYC)."]}}